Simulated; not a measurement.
{"formula": "GaAsS4", "space_group": "P2_1/c", "property": "electric field gradients and quadrupole couplings", "method": {"name": "r²SCAN+rVV10", "program": "dft", "known_error": "In our tests on 74 crystals, 83 quadrupole couplings of various elements lay typically 10% from the measured ones, and within 25% four times in five, though small ones can be far off."}, "notes": ["The gradients are for atoms at rest. Vzz is the tensor's principal value of largest size. A coupling is the size of eQVzz/h, for the isotope's tabulated quadrupole moment Q (Stone, IAEA, INDC(NDS)-0833, 2021). A site's number counts its element's sites in the structure's order.", "The remaining notes are on the crystal's structure and ground state.", "The gap in r²SCAN+rVV10 is typically 20 to 30% too narrow, by our tests."], "caution": "Some of these results are doubtful; see the notes after them.", "structure": {"cell": {"a": 8.299, "b": 7.953, "c": 12.043, "beta": 133.14}, "sites": [["Ga", "4e", 0.1293, 0.0328, 0.3845], ["As", "4e", 0.1393, 0.2417, 0.6449], ["S", "4e", 0.2189, 0.7255, 0.9997], ["S", "4e", 0.2451, 0.011, 0.7772], ["S", "4e", 0.2504, 0.2284, 0.0261], ["S", "4e", 0.2807, 0.0297, 0.2825]], "relaxed_in": "r²SCAN+rVV10", "starting_structure": "a guess, made by putting other elements into another crystal's structure, and relaxing or resizing it with learned potentials"}, "values": {"sites": {"Ga": {"Vzz_1e21_V_per_m2": 3.09, "asymmetry": 0.45, "isotope": "69Ga", "quadrupole_coupling_size_MHz": 12.8, "highest_NQR_line_MHz": 6.6}, "As": {"Vzz_1e21_V_per_m2": 0.94, "asymmetry": 0.49, "Vzz_axis": "at 20° to its shortest bond (to S)", "isotope": "75As", "quadrupole_coupling_size_MHz": 7.08, "highest_NQR_line_MHz": 3.68}, "S1": {"Vzz_1e21_V_per_m2": 20.0, "asymmetry": 0.74, "isotope": "33S", "quadrupole_coupling_size_MHz": 33.6, "highest_NQR_line_MHz": 18.3}, "S2": {"Vzz_1e21_V_per_m2": 20.0, "asymmetry": 0.77, "isotope": "33S", "quadrupole_coupling_size_MHz": 33.6, "highest_NQR_line_MHz": 18.4}, "S3": {"Vzz_1e21_V_per_m2": 19.6, "asymmetry": 0.9, "isotope": "33S", "quadrupole_coupling_size_MHz": 32.9, "highest_NQR_line_MHz": 18.6}, "S4": {"Vzz_1e21_V_per_m2": 18.7, "asymmetry": 0.9, "isotope": "33S", "quadrupole_coupling_size_MHz": 31.3, "highest_NQR_line_MHz": 17.7}}}, "ground_state": {"method": "r²SCAN+rVV10", "program": "dft", "energy_above_hull_meV_per_atom": 75, "magnetic_order": "none"}, "notes_on_the_results": {"notes": ["By Löwdin's projections, As's p orbital along the axis of Vzz holds 0.90 electrons, and the two across it 0.91 each on average. These counts move charge from anions to cations, so they compare only between sites with like neighbours, and to about 0.03 electron. In our tests an imbalance of under 0.2 electron followed the gradient poorly.", "Where the asymmetry is near 1, Vzz's sign and axis say little."]}, "run_times": {"this_property": ["r²SCAN+rVV10 single point with electric field gradients (24 atoms, 72 k-points): 18 s on 16 vCPUs (AMD EPYC).", "r²SCAN+rVV10 single point (24 atoms, 72 k-points): 24 s on 16 vCPUs (AMD EPYC).", "Together these used 11 vCPU-minutes."]}}